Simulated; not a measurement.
{"formula": "YAuBi2", "space_group": "P4/nmm", "property": "electric field gradients and quadrupole couplings", "method": {"name": "r²SCAN+rVV10", "program": "dft", "known_error": "These runs use's own PAW data, which differ from the ground state's."}, "notes": ["Spin–orbit coupling is left out, which can move the gradients at and beside Au and Bi. In our tests it moved some heavy elements' by next to nothing, and Bi's in Bi₂Se₃ by over half."], "caution": "Some of these results are doubtful; see the notes after them.", "values": {"sites": {"Y": {"Vzz_1e21_V_per_m2": -1.28, "asymmetry": 0.0}, "Au": {"Vzz_1e21_V_per_m2": -4.19, "asymmetry": 0.0, "isotope": "197Au", "quadrupole_coupling_size_MHz": 55.4, "highest_NQR_line_MHz": 27.7}, "Bi1": {"Vzz_1e21_V_per_m2": -52.2, "asymmetry": 0.0, "Vzz_axis": "along c", "isotope": "209Bi", "quadrupole_coupling_size_MHz": 533, "highest_NQR_line_MHz": 88.8}, "Bi2": {"Vzz_1e21_V_per_m2": 49.8, "asymmetry": 0.0, "Vzz_axis": "along c", "isotope": "209Bi", "quadrupole_coupling_size_MHz": 508, "highest_NQR_line_MHz": 84.7}}}, "structure": {"origin_choice": 2, "cell": {"a": 4.589, "c": 9.743}, "sites": [["Y", "2c", 0.25, 0.25, 0.2323], ["Au", "2a", 0.75, 0.25, 0], ["Bi", "2b", 0.75, 0.25, 0.5], ["Bi", "2c", 0.25, 0.25, 0.8062]], "relaxed_in": "r²SCAN+rVV10", "starting_structure": "a calculated one from the Alexandria database"}, "ground_state": {"method": "r²SCAN+rVV10", "program": "dft", "energy_above_hull_meV_per_atom": 62, "magnetic_order": "none"}, "notes_on_the_results": {"notes": ["The gradients are for atoms at rest. Vzz is the tensor's principal value of largest size. A coupling is the size of eQVzz/h, for the isotope's tabulated quadrupole moment Q (Stone, IAEA, INDC(NDS)-0833, 2021, and for Bi arXiv:2503.19488). A site's number counts its element's sites in the structure's order.", "By Löwdin's projections in the DFT code, Bi1's p orbital along the axis of Vzz holds 1.30 electrons, and the two across it 1.02 each on average; Bi2's p orbital along the axis of Vzz holds 1.08 electrons, and the two across it 1.25 each on average. These counts move charge from anions to cations, so they compare only between sites with like neighbours, and to about 0.03 electron. In our tests such counts followed large changes of a gradient, but not always those of about 10%.", "The gradient at Au is less sure than the known error says. Those of linear gold(I) were 11 to 38% too small, and those of square-planar gold(III) up to 1.9 mm/s off, most of all where the measured one is near zero.", "At Y and Au, a coarser mesh of k-points may change the gradient by up to a quarter, or by 0.04 × 10²¹ V/m² where it is small."]}, "run_times": {"this_property": ["r²SCAN+rVV10 single point with electric field gradients (8 atoms, 1,960 k-points): 49 s on 4 vCPUs (Intel Xeon).", "r²SCAN+rVV10 single point with electric field gradients on a coarser k-mesh as a check (8 atoms, 968 k-points): 38 s on 4 vCPUs (Intel Xeon).", "r²SCAN+rVV10 single point (8 atoms, 432 k-points): 45 s on 4 vCPUs (Intel Xeon).", "Together these used 8.8 vCPU-minutes."]}}